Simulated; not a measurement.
{"formula": "Nb3Te4", "space_group": "P6_3/m", "property": "dilute substitutional solute", "of": {"solute": "Ge"}, "method": {"name": "r²SCAN+rVV10 supercell, relaxed in a fixed cell and corrected for its strain", "program": "dft", "known_error": "In pure non-magnetic metals, plain r²SCAN missed 22 measured heats of solution by 0.13 eV on average and up to 0.5, 32 changes of volume by 0.6 Å³ and up to 3.8, with transition metals' the worst, and 18 bindings with a vacancy by 0.07 eV and up to 0.2, and all three heats at saturation were 0.3 to 0.7 eV too high; no compound was checked."}, "notes": ["One atom of Ge took the place of one of Te or Nb in a supercell of 56 atoms that repeats every 10.7 Å, and the atoms were relaxed in the fixed cell. Each of three unlike sites was calculated.", "An element's sites are numbered in the order in which the structure lists them.", "The values leave out spin–orbit coupling."], "caution": "The crystal's structure or ground state is in some doubt; see the notes after the results.", "structure": {"cell": {"a": 10.734, "c": 3.649}, "sites": [["Nb", "6h", 0.4889, 0.1018, 0.25], ["Te", "2c", "1/3", "2/3", 0.25], ["Te", "6h", 0.337, 0.2723, 0.25]], "relaxed_in": "r²SCAN+rVV10", "starting_structure": "a measured one from the Crystallography Open Database"}, "values": {"replaces": "Te", "site": ["Te", "2c", "1/3", "2/3", 0.25], "heat_of_solution_from_its_element_eV": -0.04, "chemical_potential_of_the_replaced_atom_for_that_heat_from_its_element_eV": -0.85, "heat_of_solution_at_saturation_eV": 1.02, "change_of_volume_Å3_per_solute_atom": -10.4}, "ground_state": {"method": "r²SCAN+rVV10", "program": "dft", "energy_above_hull_meV_per_atom": 0, "magnetic_order": "none"}, "notes_on_the_results": {"notes": ["Its heat of solution on Te1 is −0.04 eV, counted from Ge (space group Fd-3m), so dissolving it gives off heat. That is for the growth of the host that favours the solute most, with a chemical potential, counted from the element at 0 K, of −0.85 eV for Te, in equilibrium with solid Nb₉Te₈ (structure by analogy). The heat would be 0.96 eV on Te2 and 1.65 eV on Nb, in the growth that favours each. So those differences needn't be site preferences. The Ge prefers the site of Te1 to that of Nb by 2.16 eV where the host is grown poorest in Te, and the site of Te1 to that of Nb by 1.33 eV where it is poorest in Nb. At saturation the heat on Te1 is 1.02 eV, with chemical potentials, counted from the elements at 0 K, of −0.70 eV for Ge and −0.50 eV for Te, in equilibrium with solid NbTe₂ from the Materials Project and solid GeNb₄Te₄ (structure by analogy). That heat depends on how stable solid GeNb₄Te₄ really is, for which only a predicted structure was used. The higher the heat at saturation, the less dissolves.", "With the Ge on Te1, relaxing moves the nearest atoms: 6 Nb by 0.15 Å inwards. The Ge stays on the site, and as nearest neighbours has 6 Nb at 2.75 Å. By the cell's stress and the host's bulk modulus, each atom of Ge would shrink the crystal by 10.4 Å³, or 40% of a mean atom's volume. For the fixed cell's strain, 0.02 eV has been taken off its energy there. This state has no moments, and no run started with one on the solute.", "On Te2 the Ge would change the volume by −6.3 Å³, and has 4 Nb at 2.62 to 2.73 Å. On Nb it would change the volume by +14.6 Å³, and has 6 Te at 2.73 to 3.02 Å and 2 Nb at 3.35 Å.", "No site between the atoms was calculated. Each cell was relaxed again after the Ge had been pushed 0.3 Å off its place, so that no symmetry could hold it. That gained no more than 0.02 eV. A lower form may still have been missed. Zero-point motion and the entropy of vibrations are left out.", "The remaining notes are on the crystal's structure and ground state.", "Learned potentials relaxed some other structures of this formula and put them higher, and DFT didn't calculate them, so one may still be lower."]}, "run_times": {"this_property": ["Choice of a supercell: 2 s on 16 vCPUs (AMD EPYC).", "r²SCAN+rVV10 single point (14 atoms, 576 k-points): 27 s on 16 vCPUs (AMD EPYC).", "r²SCAN+rVV10 single point, 8 runs: from 14 s (14 atoms, 576 k-points) to 4.9 min (56 atoms, 144 k-points) on 16 vCPUs (AMD EPYC), summing to 15 min.", "r²SCAN+rVV10 relaxation in a fixed cell, 9 runs (56 atoms, 18 k-points): from 38 s (4 steps) to 2.1 min (8 steps) on 16 vCPUs (AMD EPYC), summing to 13 min.", "Together these used 7.7 vCPU-hours.", "Its runs, timed or not, include those on the perfect crystal, but not any shared ones behind its elements' energies and its competing phases."]}}